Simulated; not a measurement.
{"material": "amorphous In₀.₈Nb₀.₂O₁.₇ on Si", "family": "amorphous insulators on silicon, germanium and other cubic channels", "design": {"channel": "Si", "host": "In", "guest": "Nb", "share": 0.2, "nitrogen": 0}, "what": "one periodic stack of amorphous In₀.₈Nb₀.₂O₁.₇ and Si(001), with two interfaces", "formula": "In37Nb9O94Si88", "method": "A stack is periodic, with two abrupt interfaces on Si(001), and has no native oxide, interlayer, hydrogen or fixed charge. The insulator has just enough extra anions to take the electrons of the faces' cut bonds. The insulator was melted and quenched between the faces by the learned potential PET-MAD, with every mass set to 25 u, under restraints that keep the channel whole, its back bonds free of anions, the anions apart and the film unpolarised. Then r²SCAN relaxed it for up to about eight steps at one k-point, with the channel's inner planes held, and lined up the two sides by the potentials at their atoms. The insulator's edges are medians over 6 cells of the glass alone, which PET-MAD quenched and r²SCAN relaxed. They are from PBE0 with 1/ε∞ of exact exchange, in one snapshot of PET-MAD's zero-point and 300 K vibrations. The channel's edges are HSE06's at r²SCAN's lattice, with the valence edge raised as spin–orbit coupling raises r²SCAN's. The code is our DFT code, but for the channel's lattice and spin–orbit shift and the glass's ε∞, which are VASP's.", "check_against_measurements": {"summary": "This method failed its check, against internal photoemission from one group on 12 channels and photoemission from seven groups on silicon. Between channels, a change in the insulator's conduction edge over the channel's valence edge was 0.68 eV off (root mean square), where 0.5 was allowed and predicting no change gives 0.70. A change of insulator was 0.69 eV off for electrons, against 0.64, and 0.87 for holes, against 0.92. Without silica, both were about twice as far off as predicting no change. Against internal photoemission, the conduction edges of insulators other than silica lay 0.5 eV too low on silicon, on average, and 0.5 eV too high on germanium. Barriers for holes were 0.7 eV too high on average, and Al₂O₃'s and HfO₂'s on silicon 0.9 to 2.3 eV too high. Nine of the alloy channels weren't compared, SiGe among them. The channel's gap, which the barrier for electrons subtracts, is unchecked, as are the density, the permittivity and the bonds.", "properties": {}}, "caveats": ["The potential feels no long-range field, and it sets where the ions near the interface end up, and so the interface's dipole. Melting eight pairs again in r²SCAN moved their mean barriers by up to 0.7 eV, and the standard errors leave that out.", "A stack has a gap if r²SCAN gives it over 0.3 eV at its one k-point. The others are averaged in, and the mean is unsound if they are the majority.", "By our own rule, a cell is partly crystallised if its cations' strongest Bragg peak is over half a perfect crystal's. Glassy ones have 0.15 to 0.4 of it, and some lie between.", "The hybrid's gaps of these glasses can miss those of real films by about 2 eV either way. Silica's is 9.9 eV against a measured 8.9 (Afanas'ev and Stesmans, 2000)."], "this_stack": {"electron_barrier_ev": null, "hole_barrier_ev": null, "r2scan_gap_at_one_k_point_ev": 0.292}, "mean_of_all_stacks": {"electron_barrier_ev": null, "hole_barrier_ev": null, "percent_with_a_gap": 20.0}, "partly_crystallised": false, "strongest_bragg_peak_of_the_cations": 0.301, "mean_atom_of_the_channel_faces": {"bonds_to_insulator_anions": 2.125, "bonds_to_insulator_cations": 0.0, "bonds_along_the_face": 0.0, "share_with_under_four_bonds": 0.0}, "largest_force_left_ev_angstrom": 1.078, "quench_ps": 14.4, "structure_from_learned_potential": {"lattice_angstrom": [[10.88, 0.0, 0.0], [0.0, 10.88, 0.0], [0.0, 0.0, 32.554]], "sites_fractional": [["Si", 0.0292, 0.0101, 0.4135], ["Si", 0.2236, 0.2251, 0.4358], ["Si", 0.0182, 0.5178, 0.4217], ["Si", 0.2377, 0.717, 0.4171], ["Si", 0.5294, 0.0215, 0.4172], ["Si", 0.7453, 0.2217, 0.4181], ["Si", 0.5122, 0.5132, 0.421], ["Si", 0.7124, 0.7311, 0.4258], ["Si", 0.1303, 0.3654, 0.3806], ["Si", 0.3767, 0.1276, 0.3772], ["Si", 0.1392, 0.8699, 0.3748], ["Si", 0.3806, 0.6172, 0.3748], ["Si", 0.6291, 0.3716, 0.3797], ["Si", 0.8822, 0.119, 0.3739], ["Si", 0.6264, 0.8714, 0.3763], ["Si", 0.8684, 0.6277, 0.382], ["Si", 0.003, 0.2525, 0.3347], ["Si", 0.2568, 0.002, 0.3341], ["Si", 0.9974, 0.7487, 0.3366], ["Si", 0.248, 0.4939, 0.3354], ["Si", 0.5005, 0.2529, 0.3358], ["Si", 0.7512, 0.9962, 0.334], ["Si", 0.4989, 0.7507, 0.3342], ["Si", 0.7509, 0.5002, 0.3368], ["Si", 0.125, 0.125, 0.2924], ["Si", 0.375, 0.375, 0.2924], ["Si", 0.125, 0.625, 0.2924], ["Si", 0.375, 0.875, 0.2924], ["Si", 0.625, 0.125, 0.2924], ["Si", 0.875, 0.375, 0.2924], ["Si", 0.625, 0.625, 0.2924], ["Si", 0.875, 0.875, 0.2924], ["Si", 0.0, 0.0, 0.2506], ["Si", 0.25, 0.25, 0.2506], ["Si", 0.0, 0.5, 0.2506], ["Si", 0.25, 0.75, 0.2506], ["Si", 0.5, 0.0, 0.2506], ["Si", 0.75, 0.25, 0.2506], ["Si", 0.5, 0.5, 0.2506], ["Si", 0.75, 0.75, 0.2506], ["Si", 0.125, 0.375, 0.2089], ["Si", 0.375, 0.125, 0.2089], ["Si", 0.125, 0.875, 0.2089], ["Si", 0.375, 0.625, 0.2089], ["Si", 0.625, 0.375, 0.2089], ["Si", 0.875, 0.125, 0.2089], ["Si", 0.625, 0.875, 0.2089], ["Si", 0.875, 0.625, 0.2089], ["Si", 0.0, 0.25, 0.1671], ["Si", 0.25, 0.0, 0.1671], ["Si", 0.0, 0.75, 0.1671], ["Si", 0.25, 0.5, 0.1671], ["Si", 0.5, 0.25, 0.1671], ["Si", 0.75, 0.0, 0.1671], ["Si", 0.5, 0.75, 0.1671], ["Si", 0.75, 0.5, 0.1671], ["Si", 0.125, 0.125, 0.1253], ["Si", 0.375, 0.375, 0.1253], ["Si", 0.125, 0.625, 0.1253], ["Si", 0.375, 0.875, 0.1253], ["Si", 0.625, 0.125, 0.1253], ["Si", 0.875, 0.375, 0.1253], ["Si", 0.625, 0.625, 0.1253], ["Si", 0.875, 0.875, 0.1253], ["Si", 0.9935, 0.007, 0.0815], ["Si", 0.2483, 0.2518, 0.083], ["Si", 0.0, 0.5012, 0.0827], ["Si", 0.244, 0.756, 0.0815], ["Si", 0.4972, 0.003, 0.0822], ["Si", 0.7471, 0.2514, 0.0819], ["Si", 0.4982, 0.5013, 0.0852], ["Si", 0.7506, 0.7492, 0.0841], ["Si", 0.13, 0.3841, 0.0409], ["Si", 0.3667, 0.123, 0.0397], ["Si", 0.1135, 0.8808, 0.0381], ["Si", 0.38, 0.6299, 0.044], ["Si", 0.6148, 0.3746, 0.0421], ["Si", 0.8702, 0.1362, 0.0365], ["Si", 0.6247, 0.8733, 0.0438], ["Si", 0.8723, 0.6228, 0.041], ["Si", 0.0246, 0.2518, 0.9948], ["Si", 0.2187, 0.0264, 0.995], ["Si", 0.9562, 0.7784, 0.9987], ["Si", 0.2755, 0.4934, 0.9989], ["Si", 0.4686, 0.2713, 0.999], ["Si", 0.796, 0.0048, 0.9814], ["Si", 0.5253, 0.7323, 0.0015], ["Si", 0.723, 0.5172, 0.0019], ["In", 0.9399, 0.0734, 0.5751], ["O", 0.4345, 0.1094, 0.7342], ["O", 0.3706, 0.3803, 0.9862], ["O", 0.4766, 0.2147, 0.6153], ["O", 0.5941, 0.6812, 0.7844], ["In", 0.8793, 0.7733, 0.5879], ["O", 0.2095, 0.6365, 0.6404], ["O", 0.1308, 0.5026, 0.7856], ["In", 0.5691, 0.3513, 0.6525], ["O", 0.232, 0.5734, 0.9606], ["In", 0.5576, 0.8462, 0.7557], ["O", 0.5562, 0.78, 0.8672], ["In", 0.495, 0.5293, 0.776], ["O", 0.8739, 0.8764, 0.8479], ["O", 0.6954, 0.9284, 0.6219], ["O", 0.2312, 0.7703, 0.8065], ["O", 0.4206, 0.4759, 0.6442], ["O", 0.4351, 0.2148, 0.8104], ["O", 0.5589, 0.0188, 0.5436], ["O", 0.4366, 0.4668, 0.46], ["In", 0.5685, 0.256, 0.7587], ["Nb", 0.7984, 0.4489, 0.8225], ["In", 0.0241, 0.573, 0.6533], ["In", 0.6697, 0.4229, 0.9119], ["O", 0.9008, 0.5807, 0.7054], ["O", 0.2198, 0.887, 0.6745], ["O", 0.8283, 0.8626, 0.9952], ["O", 0.2868, 0.7352, 0.4643], ["O", 0.2563, 0.7252, 0.5672], ["O", 0.4231, 0.4919, 0.5533], ["O", 0.669, 0.0098, 0.9533], ["O", 0.623, 0.6233, 0.9863], ["O", 0.4905, 0.48, 0.9078], ["O", 0.8565, 0.6144, 0.8068], ["O", 0.5091, 0.7182, 0.6315], ["In", 0.3313, 0.3841, 0.5035], ["O", 0.1073, 0.8531, 0.88], ["O", 0.9713, 0.7646, 0.6468], ["In", 0.7184, 0.7351, 0.8352], ["O", 0.6362, 0.1225, 0.4305], ["Nb", 0.3118, 0.1877, 0.5988], ["O", 0.7151, 0.7072, 0.5643], ["O", 0.1975, 0.2289, 0.7722], ["O", 0.2376, 0.9888, 0.7444], ["O", 0.2552, 0.1646, 0.6703], ["O", 0.7069, 0.1968, 0.6474], ["In", 0.0627, 0.331, 0.8937], ["O", 0.5959, 0.2647, 0.8835], ["O", 0.9284, 0.3995, 0.6443], ["O", 0.4946, 0.7523, 0.5298], ["O", 0.7108, 0.0582, 0.8686], ["In", 0.0632, 0.8813, 0.8173], ["O", 0.2868, 0.9402, 0.5185], ["O", 0.2541, 0.9825, 0.9492], ["O", 0.522, 0.2077, 0.9569], ["O", 0.1257, 0.621, 0.4241], ["O", 0.2585, 0.2778, 0.8884], ["In", 0.1397, 0.6833, 0.9184], ["O", 0.3206, 0.6083, 0.736], ["O", 0.74, 0.7959, 0.4687], ["O", 0.7246, 0.5492, 0.8659], ["O", 0.9479, 0.2245, 0.7108], ["In", 0.8424, 0.0887, 0.6765], ["O", 0.2013, 0.3245, 0.6076], ["O", 0.4697, 0.9971, 0.6571], ["O", 0.981, 0.5972, 0.5838], ["O", 0.7144, 0.8941, 0.7906], ["O", 0.8209, 0.2693, 0.457], ["In", 0.4194, 0.3462, 0.865], ["In", 0.6594, 0.858, 0.5224], ["In", 0.1729, 0.8361, 0.6148], ["O", 0.1856, 0.4985, 0.5338], ["In", 0.6365, 0.1068, 0.5937], ["O", 0.9868, 0.1261, 0.6333], ["O", 0.1264, 0.4283, 0.6942], ["O", 0.6129, 0.6196, 0.4337], ["In", 0.2408, 0.7899, 0.7417], ["Nb", 0.3299, 0.7801, 0.5189], ["O", 0.0368, 0.8944, 0.5757], ["In", 0.9752, 0.2717, 0.492], ["Nb", 0.5782, 0.8612, 0.656], ["O", 0.3576, 0.21, 0.46], ["O", 0.9973, 0.7579, 0.9514], ["O", 0.9828, 0.4872, 0.4698], ["O", 0.021, 0.1042, 0.5193], ["Nb", 0.5839, 0.1044, 0.9117], ["O", 0.8869, 0.3455, 0.856], ["O", 0.4235, 0.8187, 0.7095], ["O", 0.1024, 0.5268, 0.8802], ["In", 0.2365, 0.0885, 0.8968], ["In", 0.9869, 0.5947, 0.761], ["O", 0.7884, 0.1913, 0.5664], ["O", 0.6748, 0.8302, 0.7019], ["In", 0.825, 0.3617, 0.5914], ["In", 0.2808, 0.5103, 0.5952], ["In", 0.9117, 0.8545, 0.7023], ["O", 0.955, 0.0555, 0.7993], ["O", 0.6443, 0.4033, 0.7993], ["In", 0.8425, 0.3938, 0.706], ["O", 0.6663, 0.4519, 0.6073], ["O", 0.1278, 0.1443, 0.9877], ["In", 0.2456, 0.4131, 0.7434], ["In", 0.9934, 0.9081, 0.5075], ["O", 0.0204, 0.715, 0.5102], ["O", 0.4836, 0.958, 0.4594], ["Nb", 0.3275, 0.1005, 0.7868], ["O", 0.3085, 0.7082, 0.8824], ["O", 0.7736, 0.4498, 0.9611], ["O", 0.3433, 0.2205, 0.5426], ["O", 0.9333, 0.3969, 0.5401], ["In", 0.3801, 0.6348, 0.6759], ["O", 0.8983, 0.3908, 0.7715], ["O", 0.6574, 0.3619, 0.7101], ["O", 0.9611, 0.93, 0.4476], ["O", 0.8297, 0.9235, 0.5451], ["O", 0.0368, 0.7872, 0.7529], ["In", 0.0827, 0.2719, 0.66], ["In", 0.5685, 0.5951, 0.5773], ["O", 0.433, 0.3848, 0.7398], ["Nb", 0.3251, 0.0243, 0.6915], ["O", 0.7134, 0.1474, 0.7815], ["In", 0.965, 0.9606, 0.9017], ["In", 0.382, 0.8592, 0.8475], ["O", 0.1287, 0.1072, 0.4346], ["In", 0.222, 0.5881, 0.8346], ["O", 0.4448, 0.0339, 0.8911], ["O", 0.2494, 0.0196, 0.8328], ["O", 0.0537, 0.1298, 0.8837], ["O", 0.4628, 0.78, 0.96], ["In", 0.4164, 0.0768, 0.5039], ["Nb", 0.7803, 0.0315, 0.8165], ["In", 0.4747, 0.6647, 0.9113], ["O", 0.3774, 0.4852, 0.8236], ["O", 0.2642, 0.0293, 0.6005], ["O", 0.4432, 0.947, 0.7945], ["O", 0.9032, 0.0488, 0.9509], ["O", 0.9997, 0.3238, 0.953], ["In", 0.0047, 0.2246, 0.7728], ["O", 0.1611, 0.3129, 0.4725], ["Nb", 0.0251, 0.5541, 0.5276]]}, "structure_after_r2scan": {"lattice_angstrom": [[10.88, 0.0, 0.0], [0.0, 10.88, 0.0], [0.0, 0.0, 32.554]], "sites_fractional": [["Si", 0.0173, 0.0122, 0.4119], ["Si", 0.2005, 0.2379, 0.4305], ["Si", 0.0215, 0.5148, 0.4206], ["Si", 0.2377, 0.7153, 0.4155], ["Si", 0.5513, 0.0064, 0.4179], ["Si", 0.7486, 0.2206, 0.4175], ["Si", 0.5161, 0.5071, 0.419], ["Si", 0.7184, 0.72, 0.4247], ["Si", 0.1252, 0.3681, 0.3776], ["Si", 0.394, 0.1176, 0.3855], ["Si", 0.1372, 0.8719, 0.3766], ["Si", 0.382, 0.6153, 0.3749], ["Si", 0.6334, 0.369, 0.3794], ["Si", 0.8766, 0.118, 0.3716], ["Si", 0.6362, 0.8603, 0.3758], ["Si", 0.8715, 0.622, 0.3821], ["Si", 0.9999, 0.2502, 0.3333], ["Si", 0.2583, 0.0047, 0.3372], ["Si", 0.998, 0.749, 0.3369], ["Si", 0.2494, 0.4957, 0.3345], ["Si", 0.5, 0.2515, 0.3374], ["Si", 0.7489, 0.9939, 0.3327], ["Si", 0.4988, 0.7495, 0.334], ["Si", 0.7515, 0.4992, 0.3363], ["Si", 0.125, 0.125, 0.2924], ["Si", 0.375, 0.375, 0.2924], ["Si", 0.125, 0.625, 0.2924], ["Si", 0.375, 0.875, 0.2924], ["Si", 0.625, 0.125, 0.2924], ["Si", 0.875, 0.375, 0.2924], ["Si", 0.625, 0.625, 0.2924], ["Si", 0.875, 0.875, 0.2924], ["Si", 0.0, 0.0, 0.2506], ["Si", 0.25, 0.25, 0.2506], ["Si", 0.0, 0.5, 0.2506], ["Si", 0.25, 0.75, 0.2506], ["Si", 0.5, 0.0, 0.2506], ["Si", 0.75, 0.25, 0.2506], ["Si", 0.5, 0.5, 0.2506], ["Si", 0.75, 0.75, 0.2506], ["Si", 0.125, 0.375, 0.2089], ["Si", 0.375, 0.125, 0.2089], ["Si", 0.125, 0.875, 0.2089], ["Si", 0.375, 0.625, 0.2089], ["Si", 0.625, 0.375, 0.2089], ["Si", 0.875, 0.125, 0.2089], ["Si", 0.625, 0.875, 0.2089], ["Si", 0.875, 0.625, 0.2089], ["Si", 0.0, 0.25, 0.1671], ["Si", 0.25, 0.0, 0.1671], ["Si", 0.0, 0.75, 0.1671], ["Si", 0.25, 0.5, 0.1671], ["Si", 0.5, 0.25, 0.1671], ["Si", 0.75, 0.0, 0.1671], ["Si", 0.5, 0.75, 0.1671], ["Si", 0.75, 0.5, 0.1671], ["Si", 0.125, 0.125, 0.1253], ["Si", 0.375, 0.375, 0.1253], ["Si", 0.125, 0.625, 0.1253], ["Si", 0.375, 0.875, 0.1253], ["Si", 0.625, 0.125, 0.1253], ["Si", 0.875, 0.375, 0.1253], ["Si", 0.625, 0.625, 0.1253], ["Si", 0.875, 0.875, 0.1253], ["Si", 0.9925, 0.0088, 0.0815], ["Si", 0.2505, 0.2503, 0.0819], ["Si", 0.001, 0.501, 0.0826], ["Si", 0.2421, 0.7579, 0.0817], ["Si", 0.4959, 0.0073, 0.0813], ["Si", 0.7469, 0.2525, 0.0826], ["Si", 0.4962, 0.504, 0.0858], ["Si", 0.7539, 0.7455, 0.0847], ["Si", 0.1296, 0.3839, 0.0405], ["Si", 0.3705, 0.1246, 0.0358], ["Si", 0.1119, 0.8823, 0.038], ["Si", 0.3758, 0.6309, 0.0447], ["Si", 0.6157, 0.3786, 0.0441], ["Si", 0.872, 0.1413, 0.037], ["Si", 0.6115, 0.8575, 0.0477], ["Si", 0.8738, 0.6228, 0.0403], ["Si", 0.0245, 0.2517, 0.9954], ["Si", 0.2155, 0.0243, 0.9944], ["Si", 0.9493, 0.7857, 0.9999], ["Si", 0.2726, 0.4959, 0.9996], ["Si", 0.4752, 0.2829, 0.9994], ["Si", 0.7963, 0.0146, 0.983], ["Si", 0.5201, 0.7268, 0.0009], ["Si", 0.723, 0.5172, 0.0029], ["In", 0.939, 0.073, 0.5744], ["O", 0.436, 0.1, 0.733], ["O", 0.372, 0.387, 0.9866], ["O", 0.4794, 0.2162, 0.6118], ["O", 0.5878, 0.6739, 0.784], ["In", 0.8739, 0.7737, 0.5879], ["O", 0.206, 0.6392, 0.6363], ["O", 0.1194, 0.4884, 0.7835], ["In", 0.5659, 0.3505, 0.6518], ["O", 0.2275, 0.5766, 0.961], ["In", 0.5557, 0.8375, 0.7544], ["O", 0.5359, 0.77, 0.8655], ["In", 0.4868, 0.5238, 0.7738], ["O", 0.8562, 0.8696, 0.8505], ["O", 0.7035, 0.9183, 0.6229], ["O", 0.2083, 0.7575, 0.8039], ["O", 0.4169, 0.4751, 0.644], ["O", 0.4306, 0.2045, 0.8078], ["O", 0.5642, 0.0141, 0.5452], ["O", 0.4433, 0.4412, 0.4564], ["In", 0.5634, 0.2499, 0.757], ["Nb", 0.7853, 0.4373, 0.8245], ["In", 0.0216, 0.5705, 0.6529], ["In", 0.6481, 0.4201, 0.9177], ["O", 0.8959, 0.5715, 0.7041], ["O", 0.228, 0.886, 0.6692], ["O", 0.8202, 0.8709, 0.9984], ["O", 0.2933, 0.7344, 0.4623], ["O", 0.2573, 0.7386, 0.5615], ["O", 0.4237, 0.4946, 0.5535], ["O", 0.6634, 0.0238, 0.959], ["O", 0.6193, 0.6197, 0.9868], ["O", 0.4742, 0.4781, 0.9057], ["O", 0.8429, 0.6036, 0.8083], ["O", 0.5144, 0.7124, 0.6288], ["In", 0.3316, 0.405, 0.504], ["O", 0.092, 0.8335, 0.8777], ["O", 0.9543, 0.7576, 0.6471], ["In", 0.7046, 0.7266, 0.8362], ["O", 0.6452, 0.1178, 0.4329], ["Nb", 0.3194, 0.1873, 0.5918], ["O", 0.7194, 0.702, 0.5605], ["O", 0.1914, 0.2145, 0.7719], ["O", 0.2412, 0.9802, 0.7404], ["O", 0.2644, 0.156, 0.6654], ["O", 0.7061, 0.186, 0.6503], ["In", 0.0537, 0.3187, 0.8929], ["O", 0.5956, 0.2697, 0.8807], ["O", 0.9302, 0.3931, 0.6429], ["O", 0.4979, 0.7507, 0.5284], ["O", 0.7038, 0.0572, 0.8704], ["In", 0.0326, 0.8585, 0.8168], ["O", 0.2952, 0.9525, 0.512], ["O", 0.239, 0.9741, 0.9482], ["O", 0.5495, 0.2466, 0.9568], ["O", 0.1289, 0.6178, 0.4252], ["O", 0.2522, 0.2764, 0.8856], ["In", 0.1217, 0.6718, 0.9184], ["O", 0.3206, 0.6097, 0.7356], ["O", 0.7483, 0.7865, 0.4676], ["O", 0.7172, 0.5348, 0.868], ["O", 0.9519, 0.2215, 0.7109], ["In", 0.8501, 0.0835, 0.6772], ["O", 0.2048, 0.3158, 0.6028], ["O", 0.4796, 0.9935, 0.6528], ["O", 0.9754, 0.5954, 0.5827], ["O", 0.7064, 0.8883, 0.7912], ["O", 0.8244, 0.2715, 0.4561], ["In", 0.4161, 0.34, 0.8618], ["In", 0.6609, 0.8555, 0.5187], ["In", 0.1783, 0.8399, 0.6102], ["O", 0.184, 0.5021, 0.535], ["In", 0.6387, 0.098, 0.5966], ["O", 0.9905, 0.12, 0.6329], ["O", 0.1364, 0.4255, 0.6892], ["O", 0.6122, 0.6148, 0.4345], ["In", 0.2143, 0.7823, 0.7389], ["Nb", 0.3377, 0.7921, 0.5149], ["O", 0.0318, 0.8924, 0.5753], ["In", 0.9797, 0.2695, 0.4905], ["Nb", 0.581, 0.8502, 0.6557], ["O", 0.3421, 0.176, 0.4315], ["O", 0.9874, 0.7677, 0.9516], ["O", 0.9919, 0.476, 0.4688], ["O", 0.0212, 0.1034, 0.519], ["Nb", 0.5898, 0.1162, 0.9134], ["O", 0.8854, 0.3284, 0.8524], ["O", 0.4397, 0.8183, 0.7031], ["O", 0.087, 0.5152, 0.8803], ["In", 0.2383, 0.0882, 0.8972], ["In", 0.9715, 0.5849, 0.7617], ["O", 0.7865, 0.1892, 0.5685], ["O", 0.684, 0.8158, 0.7016], ["In", 0.8247, 0.3628, 0.5903], ["In", 0.28, 0.5044, 0.5958], ["In", 0.8877, 0.8402, 0.7013], ["O", 0.9427, 0.0516, 0.8008], ["O", 0.6325, 0.3963, 0.7987], ["In", 0.839, 0.3852, 0.7045], ["O", 0.6651, 0.4512, 0.6067], ["O", 0.1281, 0.1448, 0.9877], ["In", 0.2415, 0.4069, 0.7422], ["In", 0.9845, 0.9054, 0.5058], ["O", 0.0112, 0.7121, 0.5087], ["O", 0.5061, 0.9488, 0.4623], ["Nb", 0.3222, 0.0881, 0.7859], ["O", 0.29, 0.6937, 0.8807], ["O", 0.7713, 0.4514, 0.9614], ["O", 0.3594, 0.2244, 0.5343], ["O", 0.9331, 0.3939, 0.539], ["In", 0.3729, 0.6366, 0.6746], ["O", 0.8849, 0.3852, 0.7709], ["O", 0.6529, 0.3587, 0.7089], ["O", 0.9474, 0.9389, 0.4473], ["O", 0.8262, 0.9246, 0.544], ["O", 0.0085, 0.7833, 0.7521], ["In", 0.0881, 0.2659, 0.6584], ["In", 0.5713, 0.5965, 0.5758], ["O", 0.4275, 0.3771, 0.7374], ["Nb", 0.3345, 0.0184, 0.6886], ["O", 0.7036, 0.1394, 0.7822], ["In", 0.9668, 0.9495, 0.904], ["In", 0.3606, 0.8352, 0.8416], ["O", 0.0992, 0.1273, 0.4326], ["In", 0.2062, 0.5722, 0.8338], ["O", 0.4433, 0.0582, 0.8996], ["O", 0.26, 0.0122, 0.835], ["O", 0.0532, 0.1183, 0.8842], ["O", 0.4586, 0.778, 0.9599], ["In", 0.4368, 0.078, 0.502], ["Nb", 0.7715, 0.0265, 0.8176], ["In", 0.4535, 0.6612, 0.9116], ["O", 0.365, 0.4759, 0.8203], ["O", 0.2705, 0.0309, 0.5931], ["O", 0.4332, 0.9309, 0.7918], ["O", 0.9002, 0.0476, 0.9502], ["O", 0.9975, 0.3207, 0.9529], ["In", 0.9978, 0.2236, 0.7751], ["O", 0.1835, 0.3071, 0.4746], ["Nb", 0.0213, 0.5532, 0.5272]]}, "definitions": "The barrier for holes is the channel's valence edge less the insulator's, and that for electrons is the insulator's conduction edge less the channel's. By our own rule, the glass's valence edge passes over one filled level for every 20 anions, which in oxides usually puts it 0.2 to 0.7 eV under the highest, and with nitrogen can put it further. Its conduction edge passes over up to as many empty levels that are spread over fewer than ten atoms.", "notes_on_the_results": {"why_null": "Most of this design's stacks have no gap, so charge can cross their interfaces and pin the line-up. The mean barriers are left null, as are those of each stack with no gap."}, "run_times": ["r²SCAN and HSE06 on the channel's crystal in our DFT code (8 atoms): 26 s on 16 vCPUs (Intel Xeon).", "melt, quench and vibrations of the glass with PET-MAD, 6 runs (108 atoms): 2,076 to 2,560 s each on 4 vCPUs (AMD EPYC).", "r²SCAN relaxation of the glass in our DFT code, 6 runs (108 atoms): 312 to 765 s each on 16 vCPUs (AMD EPYC, Intel Xeon).", "levels of the glass in our DFT code, once with HSE06 and twice with dielectric-dependent PBE0, 6 runs (108 atoms): 258 to 495 s each on 16 vCPUs (AMD EPYC).", "melt and quench of the insulator on the channel with PET-MAD, 10 runs (228 atoms): 718 to 1,462 s each on 16 vCPUs (AMD EPYC, Intel Xeon).", "r²SCAN relaxation of the stack in our DFT code, 10 runs (228 atoms): 144 to 581 s each on 16 vCPUs (AMD EPYC, Intel Xeon)."]}